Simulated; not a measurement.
{"defect": "a dangling bond on Si, backed by two N and one O", "passivant": "Cl", "place": "3.4 Å into the amorphous Si₂N₂O from interface 2, Si(001) under Si₂N₂O", "stack": "Si₂N₂O on Si(001)", "series": ["one dangling bond's passivants (at H176, a dangling bond on Si, backed by two N and one O) in a stack of Si₂N₂O on Si(001), by the passivant", "Cl on the dangling bonds in a stack of Si₂N₂O on Si(001)"], "model": "The clean cell has 244 atoms and is 11.5 × 11.5 Å in the plane. It repeats 18 Å of Si and 10 Å of amorphous Si₂N₂O, with no vacuum. In the plane the Si has r²SCAN's lattice constant (a = 5.444 Å). The film is one small, fully bonded network of about 2.9 g/cm³, which stands in for the glass. The channel's atoms with one, two and three bonds to O or N number 2, 6 and 1 at interface 1, and 2, 6 and 1 at interface 2. The cell is one of 48 networks that were annealed by switching bonds under a model of springs, with eight H atoms on chosen sorts of site. The learned potential PET-MAD relaxed the lowest, and r²SCAN chose among eight for a low energy, a clean gap, a small field in the channel and a usual density. The first choice broke bonds as it aged, and this is a later one. The cell was aged until 47 anneals and pushes with PET-MAD proposed nothing that r²SCAN put 0.01 eV lower. r²SCAN then relaxed its atoms and its period. A real interface has many local structures, and this is only one.", "method": "Plane-wave PAW DFT in our DFT code, with waves that fade out about a cutoff of 510 eV and end at 561, the one k-point (¼, ¼, ¼) and 0.01 eV of Gaussian smearing. The meta-GGA r²SCAN and the screened hybrid HSE06 each relaxed all the atoms, at a fixed lattice. The learned potential PET-MAD, which knows no charge, relaxed 12 starts of the bare defect and 40 with the passivant, and proposed their forms. Rough neutral single points, and then the relaxed states' orbitals, suggested which charges could be stable with the Fermi level between about -1.6 and 2.7 eV on HSE06's scale below. No charge past ±4 was tried, nor past ±2 in a cell that differs from the clean one only by an O atom or an added H. r²SCAN relaxed the likeliest forms, and any that were built by rule, with the charge +1, 0 or −1 when bare and 0 with the passivant. In each charge that the passivated one held, it also relaxed any new form among the lowest two that another learned potential found from those forms and 32 or more distortions. For the passivated defect that search had two rounds, whose starts and forms are counted together, repeats included. The second had more and other distortions, and handed up to twice as many forms to r²SCAN. HSE06 relaxed the lowest of them, and further starts. Each charge's lowest state was then solved again with a free spin and a search for lower electronic states. A charge counts only if it stays at the defect, and its periodic images are removed by this study's own solution of Komsa and Pasquarello's model for layered dielectrics. The single points are only of the charges that HSE06 holds. So small a cell can't show a shallow level. A layer's band edges are calculated apart, in the same functional on a k-mesh, and lined up by the potential at its inner atoms. They are the bulk material's, and lack a thin layer's confinement, though a monolayer's are those of the lone sheet. A crystal's have r²SCAN's shift from spin–orbit coupling, which nothing else has, and a glass's lie in the tails of its bands. No energy has vibrations or temperature.", "known_errors": "Against 10 measured activation energies of H₂'s reaction with dangling bonds and of the H's loss, with zero-point terms, HSE06 was 0.35 eV off on average (16% of their size). That missed our marks, but beat predicting no change between like cases. The others' mean misses were: HISS 0.36 eV (17%), r²SCAN 0.39 eV (18%). At the Si and Ge of a channel, its barriers counted from H₂ in the gas were on average 0.33 eV too low (21%), and its energies to free an H atom 0.48 eV too high (18%). Some of the measured barriers count from H₂ dissolved in the oxide, which could move that first error by 0.1 eV (6%) either way. Those are all in Si, SiGe, SiC or SiO₂, and no other material's, passivant's or step's energy was checked. r²SCAN's anharmonic X–H stretches were on average 2.6% from 12 measured ones, some of them on free surfaces. That failed our check, as it did no better between like cases than predicting no change. Against 10 measured levels of dangling bonds at Si and SiC under SiO₂, HSE06 was 0.58 eV off on average (28% of the gap). That failed our check, as it did no better between like cases than predicting no change. On Si its +1/0 levels were on average 0.31 eV too low (28%), and its 0/−1 levels 0.13 eV too high (12%). On SiC those of a C adatom over a second-layer C, which may not be the measured centre, were 2.01 eV too high (62%). Against 46 measured levels of main-group defects in bulk crystals, placed in the middle of such stacks' channels, HSE06 gave a value for 43, and was 0.13 eV off on average (7% of the gap). That missed our marks, but beat predicting no change between like cases. Against 24 measured levels of transition metals placed likewise, HSE06 was 0.18 eV off on average (13% of the gap). That passed our check. Against 9 measured levels in insulators, which are less surely assigned, HSE06 gave a value for 7, and was 0.54 eV off on average (8% of the insulator's calculated gap), mostly too low. That missed our marks, but beat predicting no change between like cases. Against 36 measured valence offsets at insulators, HSE06 was 0.73 eV off on average (36% of their size), mostly too low. That missed our marks, but beat predicting no change between like cases. HSE06's isotropic hyperfine couplings were a median of 22% from 9 measured ones. That missed our marks, but beat predicting no change between like cases. A 4×4 k-mesh moved r²SCAN's formation energies of seven defects by up to 0.03 eV (about 1%) in a stack on Si that is 12 Å wide, and a Si vacancy's by 0.18 eV (about 5%) in one of 11 Å. The search for forms had one round unless the method says two, and it can miss a lower one, above all in a glass. After one round, a harder search put some charge over 0.1 eV lower in r²SCAN in 18 of 70 random defects, by 0.55 eV on average (19% of those formation energies) and up to 1.3. After two, a third round did so in 8 of 50 others, by 0.47 eV on average (23% of those formation energies) and up to 1.0. A state with fewer than two unpaired electrons had our DFT code's light search for lower electronic states, and its standard one lowered none of 180 such states. In 139 defects, VASP's r²SCAN levels on the same structures differed by 0.02 eV on average (0.8% of the first layer's HSE06 gap). In 73 cases drawn at random, a wider search from another seed found a passivated form over 0.1 eV lower in r²SCAN for 21, by up to 3.44 eV (74% of its binding energy). In 69 cases, VASP's r²SCAN binding energy on the same structures differed by 0.03 eV on average (0.5%).", "notes": ["The stack was built round an H atom at this site, so a larger passivant may have less room than one that was there as the insulator grew.", "In each charge the search preferred forms in which the passivant stays as a cap on that atom. One with other bonds can be lower.", "Bare: The defect may have further levels in its own layer's wider gap, since a charge whose orbital lies in the bands of Si can't be kept on it here.", "Bare: At a level outside the gap of Si, one of the two charges would in time give its carrier to those bands. It stays at the defect here, since this thin cell's gap is wider or its own atoms hold it.", "With the passivant: No other charge was run, as no form had an orbital at the defect that could take one in that range. This cell can't show a shallow level.", "With the passivant: The defect may have further levels in its own layer's wider gap, since a charge whose orbital lies in the bands of Si can't be kept on it here.", "Bare: In a separate study of the same states, a cell of twice the area moved HSE06's level 0/−1 by -0.14 eV (12% of the gap). So the levels aren't converged to better than that."], "conventions": "Edges, levels and orbitals count from each functional's own valence edge of Si, where that layer comes nearest to the bare defect. A built-in field makes that edge vary with depth, which moves any energy that changes the charge. A binding energy is what it takes to remove the passivant, and a reaction energy is negative where passivation gives energy off. An energy at an edge or at mid-gap has the Fermi level there in Si, and each defect in its lowest held charge. Atoms keep their numbers in the clean stack, added ones follow those, and z runs across the layers. Each near atom is at its periodic image nearest the defect, so a bond may cross the cell's edge. An IAO charge is an atom's charge in our DFT code's intrinsic atomic orbitals.", "band_edges_eV": {"HSE06": {"Si": {"valence": 0.0, "conduction": 1.13}, "amorphous Si₂N₂O": {"valence": -1.66, "conduction": 3.35}}, "HISS": {"Si": {"valence": 0.0, "conduction": 1.41}, "amorphous Si₂N₂O": {"valence": -1.96, "conduction": 3.93}}, "TASK": {"Si": {"valence": 0.0, "conduction": 1.0}, "amorphous Si₂N₂O": {"valence": -1.54, "conduction": 3.76}}, "r²SCAN": {"Si": {"valence": 0.0, "conduction": 0.76}, "amorphous Si₂N₂O": {"valence": -1.3, "conduction": 2.77}}, "G₀W₀ from HSE06, in the bulk crystal, on HSE06's scale, with no like correction to the defect's levels": {"known_error": "G₀W₀'s edges aren't shown to be better than the hybrids'. It has no vertex terms or vibrations, its gap of Si is 1.41 eV, or 26% over the 1.12 measured at room temperature, and a start from r²SCAN made seven crystals' gaps 6 to 15% narrower.", "Si": {"valence": -0.55, "conduction": 0.86}}}, "binding_energy_eV": {"against a free Cl atom": {"with both in charge 0": {"HSE06": 2.47, "HISS": 2.58, "r²SCAN": 2.65}, "at the valence edge": {"HSE06": 0.68, "HISS": 0.59, "r²SCAN": 1.3}, "at mid-gap": {"HSE06": 1.24, "HISS": 1.29, "r²SCAN": 1.67}, "at the conduction edge": {"HSE06": 1.81, "HISS": 2.0, "r²SCAN": 2.05}}}, "reaction_energy_at_mid-gap_eV": {"exchanging atoms with Cl₂ molecules": {"HSE06": 0.06, "HISS": -0.09, "r²SCAN": -0.38}, "from HCl, giving off 1/2 H₂": {"HSE06": 1.04, "HISS": 0.93, "r²SCAN": 0.59}}, "effect on the gap of Si": {"bare, it has the charge +1 across the gap, as a fixed charge or an ionised donor; with the passivant, it is neutral across the gap": ["HSE06", "HISS", "r²SCAN"]}, "lowest_held_charges_as_the_Fermi_level_rises_through_that_gap": {"bare": {"HSE06": ["+1"], "HISS": ["+1"], "TASK": ["+1"], "r²SCAN": ["+1"]}, "passivated": {"HSE06": ["0"], "HISS": ["0"], "r²SCAN": ["0"]}}, "charge_transition_levels_eV": {"bare": {"+1/0, which are never the lowest together in HSE06": {"HSE06": 1.79, "HISS": 1.99, "TASK": 1.58, "r²SCAN": 1.35}, "+1/−1": {"HSE06": 1.62, "HISS": 1.93, "TASK": 1.48, "r²SCAN": 1.27}}, "passivated": "No deep level was found."}, "agreement_of_the_functionals": {"spread_of_the_binding_energy_at_mid-gap": "0.43 eV, or 35% of HSE06's binding energy", "all_give_the_reaction_with_the_elements_one_sign": false, "all_give_one_effect_on_the_gap": true}, "bare_at_mid-gap_in_HSE06": [{"charge": "+1", "net_spin_moment_mu_B": 0, "atoms": [{"atom": "Si175", "bonds_angstrom": {"N151": 1.644, "O232": 1.66, "N160": 1.718, "N162": 1.849}, "bond_angles_degrees": [87.7, 91.8, 114.7, 114.8, 120.2, 121.2], "iao_charge": 1.61, "iao_charge_in_the_clean_stack": 1.38}], "new_bonds_angstrom": {"N162–Si175": 1.85}, "largest_move_of_a_host_atom_angstrom": {"within 5 Å": 0.67, "beyond": 0.11}, "included_correction_for_periodic_images_eV": 0.12}], "passivated_in_HSE06": [{"charge": "0", "net_spin_moment_mu_B": 0, "atoms": [{"atom": "Cl245", "bonds_angstrom": {"Si175": 2.017}, "iao_charge": -0.24}, {"atom": "Si175", "bonds_angstrom": {"O232": 1.675, "N151": 1.682, "N160": 1.748, "Cl245": 2.017}, "bond_angles_degrees": [88.4, 103.1, 109.0, 111.0, 122.1, 124.4], "iao_charge": 1.48, "iao_charge_in_the_clean_stack": 1.38}], "new_bonds_angstrom": {"Si175–Cl245": 2.02}, "largest_move_of_a_host_atom_angstrom": {"within 5 Å": 0.7, "beyond": 0.12}, "included_correction_for_periodic_images_eV": 0.0, "near_atoms_angstrom": {"Si175": [0.11, -0.82, -0.58], "Cl245": [-0.11, 0.82, 0.58], "O232": [1.56, -1.12, 0.2], "N160": [-1.32, -1.82, -0.43], "N151": [0.33, -0.72, -2.24], "O222": [-1.21, 1.35, -2.18], "H172": [2.92, 0.42, -0.07], "Si198": [1.36, -2.23, 1.39], "Si186": [0.11, 0.81, -2.9], "N144": [-0.24, -2.25, 2.13], "Si192": [-0.79, -3.03, 0.69], "O243": [-1.92, 2.61, 0.22], "Si193": [-1.52, 2.69, -1.33], "N162": [0.87, -3.44, 0.26], "O242": [-3.41, 0.57, 1.03], "Si201": [-2.71, -1.9, -1.48], "O229": [0.05, 2.71, 2.61], "Si214": [-2.94, 2.13, 1.34], "Si195": [0.8, -1.85, -3.43]}}], "higher_forms_with_the_passivant": {"charge 0": {"r²SCAN": [{"eV_higher": 0.88, "net_spin_moment_mu_B": 0, "new_bonds_angstrom": {"N152–Si209": 2.03, "Si175–Cl245": 2.02, "Si198–O234": 1.79}, "broken_bonds_angstrom": {"N144–Si198": 3.32}}]}}, "run_times": ["r²SCAN relaxation in our DFT code, 10 runs (243 to 244 atoms): 43 to 287 s each on 16 vCPUs (AMD EPYC, Intel Xeon).", "search of the defect's forms with the learned potential PET-MAD, 3 runs (243 to 244 atoms): 221 to 242 s each on 16 vCPUs (AMD EPYC, Intel Xeon).", "r²SCAN single point with a search for lower states in our DFT code, 4 runs (243 to 244 atoms): 87 to 115 s each on 16 vCPUs (AMD EPYC).", "r²SCAN rough single points on the proposed forms in our DFT code, 3 runs (243 to 244 atoms): 65 to 142 s each on 16 vCPUs (AMD EPYC, Intel Xeon Platinum 8259CL).", "HSE06 relaxation in our DFT code (244 atoms): 251 s on 16 vCPUs (AMD EPYC).", "HSE06 single point with a search for lower states in our DFT code (244 atoms): 364 s on 32 vCPUs (AMD EPYC).", "HSE06 relaxation in our DFT code, 3 runs (243 atoms): 13 to 21 s each on one H200.", "HSE06 single point with a search for lower states in our DFT code, 3 runs (243 atoms): 30 to 39 s each on one H200.", "HISS single point with a search for lower states in our DFT code, 4 runs (243 to 244 atoms): 365 to 423 s each on 32 vCPUs (AMD EPYC).", "TASK single point with a search for lower states in our DFT code, 4 runs (243 to 244 atoms): 93 to 306 s each on 16 vCPUs (AMD EPYC, Intel Xeon).", "r²SCAN relaxation in our DFT code, 3 runs (244 atoms): 12 to 27 s each on one H100.", "relaxations with a learned potential, and not DFT, 2 runs (244 atoms): 7 to 15 s each on one shared H100.", "r²SCAN single point with a search for lower states in our DFT code (244 atoms): 14 s on one H100.", "HSE06 relaxation in our DFT code (244 atoms): 17 s on one H100.", "HSE06 single point with a search for lower states in our DFT code (244 atoms): 30 s on one H100.", "HISS single point with a search for lower states in our DFT code (244 atoms): 45 s on one H100."]}